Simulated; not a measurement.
{"formula": "MgNiTi2O6", "space_group": "R3", "property": "relaxed structure and formation energy", "method": {"name": "r²SCAN+U (U = 2.4 eV on Ni and 1.4 eV on Ti)", "program": "dft", "known_error": "On oxides and halides with a U in our tests, it missed measured formation enthalpies by 0.03 eV per atom and volumes by 1% on average. Its competing phases and elements may have used any of our builds. Put on one zero, their energies agreed within 0.13 meV per atom in nine of ten, but about one magnetic run in fifty ended in another state."}, "notes": ["A learned potential took the relaxation's first steps, and DFT finished it. No distortion of lower symmetry was looked for, except any that an order of spins or orbitals brings, so the crystal may be unstable against one.", "The hull is built from a list of measured and predicted phases of these elements, in the same method. Most of those were relaxed by a learned potential and then loosely by DFT, which in a few left the potential's cell as it was.", "The energies of the metals with a U, and of O₂, F₂ and Cl₂, each have a shift that is fitted to measured formation enthalpies.", "A label such as Ti1 counts that element's sites, in the structure's order.", "The formation energy is relative to hcp Mg, Ni's fitted energy, Ti's fitted energy and O₂'s fitted energy.", "Our list of phases has no other structure of this formula, so none was compared.", "The relaxed crystal is itself among the listed phases, one from the Materials Project.", "Its gap is called direct or indirect in the zone of the magnetic cell, which is twice as large as the crystal's primitive cell and folds its bands.", "In our tests on oxides of divalent Mn or Ni, the gap in r²SCAN with a U was mostly too narrow, by up to 1.8 eV.", "r²SCAN+U can choose the wrong magnetic order, or give one to a crystal that really has none."], "values": {"formation_energy_eV_per_atom": -2.869, "energy_above_hull_meV_per_atom": 0, "band_gap_eV": 3.53, "gap_is_direct": true, "least_direct_gap_eV": 3.53, "density_g_per_cm3": 4.48, "volume_Å3_per_atom": 10.19, "magnetic_order": "antiferromagnetic", "kind_of_order_is_decided_in_this_method": true, "net_moment_μB_per_formula_unit": 0.0, "dimensions_of_bonding": 3, "is_polar": true, "nearest_neighbours_Å": {"Ti–O": 1.87, "Mg–O": 2.04, "Ni–O": 2.06}, "neighbours": {"Mg": "6 O (3 at 2.04 and 3 at 2.15 Å) [MgO₆ octahedron, angles 77 to 102°]", "Ni": "6 O (3 at 2.06 and 3 at 2.11 Å) [NiO₆ octahedron, angles 79 to 100°]", "Ti1": "6 O (3 at 1.87 and 3 at 2.10 Å) [TiO₆ octahedron, uneven bonds, angles 79 to 104°]", "Ti2": "6 O (3 at 1.87 and 3 at 2.09 Å) [TiO₆ octahedron, uneven bonds, angles 80 to 103°]", "O1": "2 Ti at 1.87 and 2.10 Å, 1 Mg at 2.04 Å and 1 Ni at 2.11 Å", "O2": "2 Ti at 1.87 and 2.09 Å, 1 Ni at 2.06 Å and 1 Mg at 2.15 Å"}, "shortest_distances_of_other_pairs_Å": {"Ni–Ti": 2.86, "Mg–Ti": 2.9, "Mg–Ni": 2.96, "Ti–Ti": 2.98}, "lowest_mixture_of_other_formulas": [{"formula": "MgTiO3", "space_group": "R-3", "share_of_atoms": 0.5, "formation_energy_eV_per_atom": -3.251, "structure_is_from": "the Materials Project"}, {"formula": "NiTiO3", "space_group": "R-3", "share_of_atoms": 0.5, "formation_energy_eV_per_atom": -2.482, "structure_is_from": "the Materials Project"}], "energy_above_that_mixture_meV_per_atom": -3}, "structure": {"cell": {"a": 5.047, "c": 13.852}, "sites": [["Mg", "3a", 0, 0, 0], ["Ni", "3a", 0, 0, 0.2954], ["Ti", "3a", 0, 0, 0.5022], ["Ti", "3a", 0, 0, 0.7907], ["O", "9b", 0.0184, 0.6476, 0.0658], ["O", "9b", 0.0358, 0.3525, 0.559]], "relaxed_in": "r²SCAN+U (U = 2.4 eV on Ni and 1.4 eV on Ti)", "before_relaxation": {"source": "a calculated one from the Materials Project", "space_group": "R3", "cell": {"a": 5.087, "c": 14.008}, "sites": [["Mg", "3a", 0, 0, 0], ["Ni", "3a", 0, 0, 0.2957], ["Ti", "3a", 0, 0, 0.5034], ["Ti", "3a", 0, 0, 0.79], ["O", "9b", 0.0169, 0.6463, 0.066], ["O", "9b", 0.0356, 0.351, 0.5595]]}}, "notes_on_the_results": {"notes": ["Through its 6 O, Mg shares a face with 1 Ti, edges with 3 Ni, and corners with 9 Ti. Through its 6 O, Ni shares a face with 1 Ti, edges with 3 Mg, and corners with 9 Ti. Through its 6 O, Ti1 shares a face with 1 Ni, edges with 3 Ti, and corners with 6 Mg and 3 Ni. Through its 6 O, Ti2 shares a face with 1 Mg, edges with 3 Ti, and corners with 3 Mg and 6 Ni.", "Occupations of the d shells' natural orbitals, out of 1 for each spin, with U = 2.4 eV on Ni and 1.4 eV on Ti: Ni, majority 1.00 × 3, 0.99 × 2 and minority 0.99 × 3, 0.14 × 2; Ti1, majority 0.29 × 2, 0.18 × 2, 0.17 and minority 0.29 × 2, 0.17 × 3; Ti2, majority 0.29 × 2, 0.18, 0.17 × 2 and minority 0.29 × 2, 0.17 × 2, 0.16."]}, "run_times": {"relaxation_and_ground_state": ["r²SCAN+U single point, 6 runs: from 6 s (10 atoms, 4×4×4 k-mesh, light settings) to 21 s (20 atoms, 32 k-points, spin-polarised, light settings) on 4 vCPUs (AMD EPYC), summing to 79 s.", "r²SCAN+U single point, 3 runs (spin-polarised): from 12 s (10 atoms, 8×8×8 k-mesh) to 16 s (20 atoms, 256 k-points) on 16 vCPUs (AMD EPYC), summing to 41 s.", "r²SCAN+U relaxation (10 atoms, 98 k-points, spin-polarised, 6 steps): 6 s on 16 vCPUs (AMD EPYC).", "r²SCAN+U single point with band energies, 2 runs (20 atoms, 256 k-points, spin-polarised): 18 s (bands at 22 k-points) and 20 s (bands at 46 k-points) on 16 vCPUs (AMD EPYC).", "Together these used 28 vCPU-minutes."]}}